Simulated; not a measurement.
{"formula": "Sc2WRu5B2", "space_group": "P4/mbm", "property": "plasma frequency and Fermi velocity", "method": {"name": "r²SCAN", "program": "The DFT code and BoltzTraP2 26.3.1", "known_error": "In our tests on 28 metals, its plasma frequencies missed the measured ones by 13% in the median and were mostly too high, most of all in the magnets Fe and FeSn, at 1.7 and 2.6 times the measured."}, "notes": ["BoltzTraP2 interpolated the bands from 1344 irreducible k-points. The sums over the Fermi surface are at 300 K, without spin–orbit coupling. The plasma frequency is Drude's, unscreened. All electrons are taken to have one mean free path λ, which isn't calculated. Correlations that make electrons heavier are left out."], "structure": {"cell": {"a": 9.394, "c": 3.03}, "sites": [["Sc", "4g", 0.1744, 0.6744, 0], ["W", "2a", 0, 0, 0], ["Ru", "2c", 0, 0.5, 0.5], ["Ru", "8j", 0.0712, 0.2151, 0.5], ["B", "4g", 0.3794, 0.8794, 0]], "relaxed_in": "r²SCAN", "starting_structure": "a calculated one from the Alexandria database"}, "values": {"plasma_frequency_eV": 3.58, "rms_fermi_velocity_1e5_m_per_s": 3.28, "resistivity_times_mean_free_path_1e-16_ohm_m2": 13.9, "lowest_plasma_frequency_eV": 2.7, "highest_plasma_frequency_eV": 4.9, "resistivity_times_mean_free_path_along_best_axis_1e-16_ohm_m2": 7.82, "resistivity_times_mean_free_path_along_worst_axis_1e-16_ohm_m2": 22.6}, "ground_state": {"method": "r²SCAN", "program": "dft", "energy_above_hull_meV_per_atom": 0, "magnetic_order": "none"}, "notes_on_the_results": {"notes": ["The plasma frequency is 2.70 eV in the ab plane and 4.90 along c, with a root mean square of 3.58. On their own k-mesh, these sums have 0.61 states per eV and atom at the Fermi level.", "The resistivity times λ is 22.6 × 10⁻¹⁶ Ω m² in the ab plane and 7.82 along c, with a harmonic mean of 13.9."]}, "run_times": {"this_property": ["r²SCAN single point with band energies, 10 runs (20 atoms, 162 k-points): from 14 s (bands at 96 k-points) to 94 s (bands at 320 k-points) on 16 vCPUs, summing to 8.4 min.", "BoltzTraP2, band interpolation and Boltzmann transport, 5 runs (20 atoms, 12 bands): from 5 s (45 irreducible k-points) to 24 s (1,344 irreducible k-points) on 4 vCPUs (AMD EPYC), summing to 50 s.", "Together these used 2.3 vCPU-hours."]}}